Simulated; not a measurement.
{"material": "amorphous SiO₂/largely crystalline HfO₂ with an oxide layer of 50% Nb and 50% Zr, at 10.9×10¹⁴ cations/cm²", "family": "thinner and thicker dipole layers between amorphous silica and largely crystalline hafnia", "design": {"dopant": "Zr", "codopant": "Nb", "share": 50, "cations": 12}, "added_cations_1e14_per_cm2": {"Nb": 5.44, "Zr": 5.44}, "method": "Learned potentials made this structure. NEP89 quenched the two films, and PET-MAD relaxed them, and then, with every mass set to 25 u, melted the middle of the stack at 5000 K, held it at 3200 K for 4.5 ps, cooled it to 1400 K in 9 ps and then to 100 K, and relaxed it. r²SCAN in our DFT code at 500 eV (PAW, Γ point, dipole correction) then relaxed it for up to 12 steps, towards 0.12 eV/Å. Atoms tagged 0 stayed where the potentials put them, and those tagged 2 moved as one body. The undoped stacks' and crystalline oxides' values were calculated beforehand in our DFT code, with the same PAW files. A threshold shift is the vacuum step of a blank, which is the same stack with a layer of HfO₂, less this stack's. The blank's layer has as many cations as this one. What HSE06 adds to the blank is taken from a blank with eight. No cell was tested for whether bonds still join the silica to the hafnia.", "check_against_measurements": {"summary": "At these doses this method failed its check, on La, Al and Y. With 4 cations their shifts from the blank were 0.165 V off (root mean square), where predicting no shift gives 0.166, and with 12 they were 0.37 V off, against 0.29. From the stack with no layer, which wasn't the check's zero, they were 0.05 and 0.20 V off. At both doses the three came out in the measured order, and differences between them were 0.04 and 0.31 V off, against 0.26 and 0.47 for predicting none. The measured values were interpolated or scaled from other doses. The other elements, and the gap, thickness and energy, are unchecked.", "properties": {}}, "limits": "There is no silicon channel, gate metal or fixed charge, and the layer was put at the interface by hand. The potentials have no explicit long-range electrostatics. PET-MAD's energies favour large dipoles more than r²SCAN's do, so it probably exaggerates differences between layers. The slab's free faces can set its gap. The melt's height is fixed by an assumed volume for each oxide, which the added thickness mostly repeats.", "zero_of_the_shifts": "The blank only adds HfO₂ to HfO₂, which should shift nothing, yet its vacuum step lies 0.41 ± 0.05 V from that of the stack with no layer, for an unknown cause. So the zero of these shifts is unsure by about that much, and those from the blank were mostly more negative than the measured ones. This layer's mean shift is negative from the blank and positive from the stack with no layer, so the calculation doesn't show which way it moves a threshold.", "cells": 127, "threshold_shift_V": {"mean": -0.252, "standard_error": 0.07}, "added_thickness_angstrom": {"mean": 4.464, "standard_error": 0.023}, "slab_gap_r2SCAN_plus_HSE06_opening_eV": {"mean": 4.269, "standard_error": 0.037}, "energy_per_cation_from_crystalline_oxide_eV": {"mean": 0.224, "standard_error": 0.023}, "single_cells_shifts_V": [0.45, 0.74, 1.45, 0.82, -0.61, -0.38, -1.19, -0.51, -0.71, -0.43, 0.17, -0.75, -1.01, 0.47, -0.59, -0.98, -0.22, 0.04, -0.33, -1.05, -0.67, 0.2, 1.87, 0.95, -2.64, -0.38, -0.07, -0.77, -1.49, -2.05, -0.71, 0.24, -0.11, -0.56, -0.14, -0.13, -0.6, -0.33, -0.16, -0.1, 0.22, -0.81, 0.62, -0.25, -0.68, 0.19, 0.54, -0.04, -0.22, 0.09, -0.09, -0.19, -0.14, 0.02, -0.41, -0.89, 1.03, 0.63, 0.95, 0.49, -0.86, 0.16, -0.14, -2.07, 0.22, 0.43, -1.37, -0.61, 1.55, 0.8, 0.36, -0.2, -0.2, -0.07, -0.52, -0.24, -0.95, -0.33, -1.59, 1.14, 0.99, 0.04, 1.35, 0.01, -0.31, 0.13, -0.26, -1.3, -0.01, 0.02, -0.18, -0.57, -2.67, -0.6, -1.29, -0.76, -0.46, -1.09, -0.69, -0.3, 0.02, 0.79, -0.83, 0.3, -1.05, -0.09, 0.28, -1.2, 0.79, -0.26, 0.15, 0.36, -0.47, -0.63, -0.05, 0.1, -0.8, -0.64, -1.79, 0.61, 0.35, -0.22, -0.88, -0.83, -1.52, 0.48, -1.35], "report": "Means over 127 cells, each ± its standard error. Learned potentials melted, quenched and relaxed them, and r²SCAN relaxed their middles further.\nLeft out: 1 because an atom of the melt reached an outer face.\nThreshold shift from the blank: −0.25 ± 0.07 V. Single cells scatter by 0.78 V, with quartiles of −0.70, −0.22 and +0.20 V.\nThat is a dipole of −0.06 ± 0.02 D for each added cation, counted positive where the hafnia's side is positive.\nFrom the stack with no layer, the shift would be +0.15 ± 0.06 V. At this dose that zero came nearer the measurements, on the three elements that were compared. The two zeros give opposite signs here.\nFormal ionic charges on the same atoms, with no electronic screening, would give −0.56 ± 0.36 V from the blank.\nIn 4 of the cells, HSE06 at fixed atoms moves the shift by +0.01 ± 0.02 V. That isn't included.\nNo measured shift was compared for Nb.\nNo measured shift was compared for Zr.\nNb: effective coordination number 4.7, with Nb–O bonds of 1.92 Å. Of its oxygens, 18% also bind Si and 44% Hf. Its depths have a standard deviation of 2.1 Å.\nZr: effective coordination number 5.3, with Zr–O bonds of 2.08 Å. Of its oxygens, 24% also bind Si and 42% Hf. Its depths have a standard deviation of 2.1 Å.\nAgainst the stack with no layer, Si–O–Si bridges change by −1.4 ± 0.2 a cell, and oxygens on just one Si by +2.9 ± 0.4. Against the blank, whose HfO₂ itself opens about two bridges, they change by +1.0 ± 0.2 and −2.0 ± 0.4.\nThickness added to the stack with no layer: +4.46 ± 0.02 Å. The melt was held 4.40 Å taller, by an assumed 40.4 Å³ for each added cation with its oxygen, so this thickness mostly repeats an input.\nGap of the whole slab: 4.27 ± 0.04 eV, against 5.10 in the blank. It is r²SCAN's mean of 3.18 eV, plus the 1.09 eV that HSE06 adds in 4 of the cells.\nIn r²SCAN the highest filled state lies 95% on O, with 39% in the two unmelted outer layers. In r²SCAN the lowest empty state lies 61% on Nb, 32% on O, with 1% in the two unmelted outer layers. A state's shares are as our DFT code divides it among the atoms, and another division would give other shares.\nEnergy to take in a cation from Nb₂O₅ (space group 15, relaxed in r²SCAN in VASP) and ZrO₂ (space group 14, relaxed in r²SCAN in VASP): +0.22 ± 0.02 eV. It includes what the fast quench leaves in the glass.\nThe blank's layer has as many cations as this one. What HSE06 adds to the blank is taken from a blank with eight. No cell was tested for whether bonds still join the silica to the hafnia.\nr²SCAN's root mean square force on the melted atoms was 0.17 eV/Å before it relaxed them. The largest force left in a cell has a median of 0.11 eV/Å, and is at most 0.84.", "run_times": ["melt and quench of 2 cells with the learned potential PET-MAD, 64 runs (183 atoms): 2,606 to 5,944 s each on 4 vCPUs (AMD EPYC, Intel Xeon).", "r²SCAN relaxation in our DFT code, 127 runs (183 atoms): 111 to 763 s each on 16 vCPUs (AMD EPYC, Intel Xeon).", "HSE06 single point in our DFT code, 4 runs (183 atoms): 611 to 882 s each on 16 vCPUs (AMD EPYC, Intel Xeon)."]}